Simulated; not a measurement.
{"formula": "MoTeO6", "space_group": "R-3", "property": "point defect", "of": {"defect": "Te on Mo's site"}, "method": {"name": "HSE06 supercell at one k-point, with the atoms held where r²SCAN left them after a search in PBEsol, and corrected for its size", "program": "VASP 6.6.1, with our DFT code for the band gap and the permittivities, and pydefect 0.10.1 for the correction"}, "notes": ["Charges from +2 to −2 were calculated, in a supercell of 64 atoms whose images lie 10.1 Å apart. There, at one mean-value k-point, away from Γ, VASP relaxed 17 defect structures with PBEsol, and then, with r²SCAN, the best at each charge that the defect held. A relaxation stops, often at its first step in the second functional, once it is predicted to gain under 4 meV more in the first or 8 meV in the second, and that gain is counted. One that runs out of steps may have up to 50 meV left. The size correction (after Kumagai and Oba) uses a static permittivity of 50 to 61 by axis.", "VASP then ran HSE06 on four of the defect's structures and on the perfect cell, with the atoms held. Those are the states that were stable in r²SCAN or might become so, and the hybrid hasn't tested any other charge. The valence-band top is the perfect cell's highest level, moved by r²SCAN's step from its k-point to the true top, and the gap of 2.9 eV is HSE06's by our DFT code. These values leave out spin–orbit coupling, which hardly changes the ground state's gap.", "An electron that might trap itself beside it wasn't sought.", "The remaining notes are on the crystal's structure and ground state.", "The gap in r²SCAN is typically 20 to 30% too narrow, by our tests."], "caution": "Some of these results are doubtful; see the notes after them.", "values": {"stable_charges": null, "transition_levels": null}, "structure": {"cell": {"a": 5.05, "c": 13.12}, "sites": [["Mo", "3a", 0, 0, 0], ["Te", "3b", 0, 0, 0.5], ["O", "18f", -0.0002, 0.3927, 0.2506]], "relaxed_in": "r²SCAN", "starting_structure": "a calculated one from the Alexandria database"}, "ground_state": {"method": "r²SCAN", "program": "our DFT code", "energy_above_hull_meV_per_atom": 56, "magnetic_order": "none"}, "notes_on_the_results": {"notes": ["Its levels in HSE06 aren't settled, since the study in r²SCAN, with self-interaction taken out, traps a hole on it, and the hybrid binds it less than that study does, and by under 0.6 eV if at all, on a structure from that study.", "Counting from the valence-band top, the study from r²SCAN's energies, in the same gap, has (+1/0) at 0.33 eV; (0/−2) unsettled at 2.77 eV. That study's energy at a charge of +1 isn't plain r²SCAN's, whose self-interaction tends to spread a carrier. The trapped hole's energy is taken from its orbital, as calculated in the same structure without that carrier. Not all of that study's levels are settled.", "These further numbers aren't settled. By HSE06's own states, at +2, +1, 0 and −2, (+2/+1) lies 0.17 eV above the valence-band top, (+1/0) lies 0.18 eV above the valence-band top and (0/−2) lies 0.16 eV below the conduction-band bottom."], "on_the_method": {"known_error": "This sort of defect wasn't checked systematically, but donors' levels deeper than 0.1 eV were 0.3 eV from measured ones on average, and anion vacancies' 0.5 eV."}}, "run_times": {"this_property": ["Our DFT code, r²SCAN single point (8 atoms, 98 k-points): 6 s on 4 vCPUs (Intel Xeon).", "Our DFT code, HSE06 single point with band energies (8 atoms, 98 k-points, bands at 3 k-points): 28 s on 16 vCPUs (Intel Xeon).", "Our DFT code, r²SCAN single point with band energies (8 atoms, 6×6×6 k-mesh, bands at 4 k-points): 7 s on 4 vCPUs (Intel Xeon).", "Our DFT code, r²SCAN DFPT Γ-point phonons, permittivity and Born charges with their ground state (8 atoms, 162 k-points, further k-points of its own for the field's response): 69 s on 16 vCPUs (Intel Xeon).", "pydefect, finite-size charge corrections, 22 runs: 2 to 3 s each on 4 vCPUs, summing to 47 s.", "Its runs, timed or not, include those on the perfect crystal, and the semilocal search for the defect's structures."]}}